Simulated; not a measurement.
{"material": "amorphous Sn₀.₉Zr₀.₁O₂ on monolayer MoSe₂", "family": "amorphous insulators on monolayer channels", "design": {"channel": "MoSe2", "host": "Sn", "guest": "Zr", "share": 0.1, "nitrogen": 0}, "what": "one cell of amorphous Sn₀.₉Zr₀.₁O₂", "formula": "Sn33Zr4O74", "method": "Quenched from the melt with the learned potential PET-MAD, which also gave the vibrations, and relaxed with its cell in r²SCAN (our DFT code). The gap with vibrations is from one snapshot, so its difference from the gap at rest is noisy. A gap is at Γ. It passes over one filled level for every 20 anions, and up to as many empty ones that are spread over fewer than ten atoms. The optical permittivity is from r²SCAN in VASP.", "check_against_measurements": {"summary": "This method failed its check, against 20 barriers for holes by photoemission on MoS₂ and WS₂ of one or more layers. A change of insulator was 1.31 eV off (root mean square), where 0.5 was allowed and predicting no change gives 1.28. The values were 1.0 eV off, and the worst, one each of TiO₂ and ZnO, 2.5 eV. Three changes of channel on silica were 0.95 eV off, against 0.57. Six conduction edges by internal photoemission were from 0.4 eV too low to 1.4 eV too high. These figures are from before hydrogen was tethered to the anions in the melt. The channel's gap, which the barrier for electrons subtracts, is unchecked, as are the density, the permittivity and the bonds.", "properties": {}}, "caveats": ["By our own rule, a cell is partly crystallised if its cations' strongest Bragg peak is over half a perfect crystal's. Glassy ones have 0.15 to 0.4 of it, and some lie between.", "The hybrid's gaps of these glasses can miss those of real films by about 2 eV either way. Silica's is 9.9 eV against a measured 8.9 (Afanas'ev and Stesmans, 2000)."], "quench_ps": 13.8, "partly_crystallised": false, "density_g_cm3": 5.768, "optical_permittivity_zz": 3.797, "gap_ev": {"r2scan": 1.841, "hse06": 2.844, "dielectric_dependent_pbe0": 3.703, "dielectric_dependent_pbe0_with_vibrations": 3.515}, "cations": {"Sn": {"anions_around": 5.485, "median_bond_angstrom": 2.059}, "Zr": {"anions_around": 6.75, "median_bond_angstrom": 2.136}}, "largest_force_left_ev_angstrom": 0.026, "structure_from_learned_potential": {"lattice_angstrom": [[11.658, 0.0, 0.0], [0.0, 11.658, 0.0], [0.0, 0.0, 11.658]], "sites_fractional": [["Sn", 0.4831, 0.6941, 0.1773], ["O", 0.608, 0.6363, 0.0371], ["O", 0.1585, 0.8301, 0.7039], ["Zr", 0.0094, 0.1192, 0.9757], ["Sn", 0.3851, 0.5766, 0.7716], ["Zr", 0.2564, 0.7774, 0.5713], ["Zr", 0.2302, 0.6054, 0.9896], ["O", 0.3025, 0.9629, 0.0973], ["O", 0.6407, 0.192, 0.2722], ["O", 0.6806, 0.0358, 0.7731], ["O", 0.4688, 0.0817, 0.6532], ["O", 0.4774, 0.8855, 0.844], ["Sn", 0.0137, 0.7872, 0.0086], ["O", 0.6844, 0.3664, 0.7595], ["Sn", 0.2711, 0.3501, 0.9269], ["O", 0.1195, 0.1496, 0.1238], ["O", 0.4933, 0.0218, 0.3838], ["O", 0.6759, 0.887, 0.9748], ["O", 0.8673, 0.9248, 0.6853], ["O", 0.0409, 0.3885, 0.2537], ["Zr", 0.0112, 0.4912, 0.1128], ["O", 0.4548, 0.2829, 0.2512], ["O", 0.0266, 0.5359, 0.4557], ["O", 0.7755, 0.4201, 0.5613], ["O", 0.9257, 0.2405, 0.0898], ["O", 0.8326, 0.9886, 0.4565], ["Sn", 0.3753, 0.4336, 0.1975], ["O", 0.5408, 0.6447, 0.7807], ["Sn", 0.1978, 0.1245, 0.781], ["O", 0.5286, 0.5268, 0.2237], ["Sn", 0.7877, 0.2995, 0.0042], ["O", 0.0539, 0.9541, 0.0417], ["O", 0.0743, 0.0256, 0.5099], ["O", 0.6613, 0.1303, 0.4898], ["Sn", 0.9929, 0.8038, 0.683], ["Sn", 0.012, 0.2143, 0.2479], ["O", 0.7828, 0.5905, 0.2429], ["Sn", 0.8883, 0.5494, 0.5692], ["Sn", 0.1391, 0.4024, 0.4002], ["O", 0.3157, 0.7066, 0.8667], ["O", 0.4938, 0.1721, 0.9317], ["O", 0.3576, 0.2031, 0.4627], ["O", 0.0464, 0.6162, 0.9873], ["Sn", 0.6319, 0.7301, 0.6374], ["O", 0.6224, 0.7917, 0.2227], ["O", 0.3974, 0.7995, 0.2803], ["Sn", 0.4135, 0.9601, 0.2381], ["Sn", 0.1486, 0.9851, 0.1834], ["O", 0.2075, 0.3982, 0.5645], ["O", 0.0492, 0.0564, 0.8205], ["O", 0.2683, 0.0416, 0.2998], ["Sn", 0.5259, 0.2183, 0.0972], ["Sn", 0.7681, 0.1086, 0.3497], ["O", 0.8385, 0.4601, 0.0549], ["Sn", 0.7978, 0.9181, 0.8468], ["O", 0.0424, 0.7955, 0.5136], ["O", 0.8562, 0.1663, 0.6295], ["Sn", 0.5762, 0.7553, 0.9145], ["O", 0.1092, 0.8518, 0.2921], ["O", 0.1729, 0.4419, 0.0545], ["O", 0.3756, 0.3186, 0.0638], ["O", 0.1292, 0.2316, 0.384], ["Sn", 0.3537, 0.296, 0.6125], ["Sn", 0.5215, 0.2033, 0.3973], ["O", 0.8648, 0.783, 0.0854], ["O", 0.3361, 0.5947, 0.1335], ["O", 0.0072, 0.6285, 0.6792], ["O", 0.1888, 0.7794, 0.019], ["O", 0.4389, 0.4368, 0.6853], ["Sn", 0.2181, 0.0942, 0.4623], ["Sn", 0.6834, 0.5161, 0.1308], ["O", 0.6387, 0.896, 0.5728], ["O", 0.3253, 0.2604, 0.7832], ["O", 0.1474, 0.2313, 0.9113], ["O", 0.2189, 0.1709, 0.6208], ["O", 0.3724, 0.4969, 0.924], ["Sn", 0.9866, 0.9291, 0.406], ["O", 0.519, 0.3228, 0.5256], ["Sn", 0.7524, 0.0345, 0.6074], ["Sn", 0.1275, 0.5051, 0.6775], ["O", 0.2664, 0.6128, 0.6533], ["Sn", 0.7051, 0.0033, 0.0899], ["O", 0.5296, 0.0391, 0.1356], ["Sn", 0.8382, 0.31, 0.7057], ["O", 0.9413, 0.8108, 0.8542], ["O", 0.8489, 0.027, 0.972], ["O", 0.7008, 0.7811, 0.7914], ["O", 0.9055, 0.775, 0.3523], ["Sn", 0.7869, 0.7627, 0.2333], ["O", 0.2218, 0.6845, 0.4359], ["O", 0.6896, 0.1652, 0.0475], ["Sn", 0.4734, 0.9482, 0.5422], ["O", 0.7741, 0.9702, 0.2373], ["O", 0.8072, 0.6953, 0.5981], ["O", 0.8735, 0.2361, 0.3405], ["O", 0.973, 0.4155, 0.6613], ["O", 0.3024, 0.9462, 0.5183], ["O", 0.2831, 0.4526, 0.3344], ["O", 0.0008, 0.0406, 0.2723], ["Sn", 0.3225, 0.8703, 0.9441], ["O", 0.4518, 0.7905, 0.0359], ["O", 0.633, 0.3667, 0.0622], ["Sn", 0.5032, 0.0537, 0.817], ["O", 0.5924, 0.5886, 0.5548], ["O", 0.3119, 0.0169, 0.8488], ["O", 0.1851, 0.4806, 0.8318], ["Sn", 0.6071, 0.4355, 0.6219], ["O", 0.4429, 0.787, 0.5983], ["O", 0.0533, 0.6166, 0.213], ["Sn", 0.0715, 0.6929, 0.3619], ["O", 0.8823, 0.2643, 0.8687]]}, "structure_after_r2scan": {"lattice_angstrom": [[11.499, 0.052, 0.286], [0.052, 11.698, -0.057], [0.286, -0.057, 11.707]], "sites_fractional": [["Sn", 0.4868, 0.6914, 0.1833], ["O", 0.6167, 0.635, 0.0378], ["O", 0.1689, 0.8391, 0.7018], ["Zr", 0.0099, 0.1169, 0.9755], ["Sn", 0.3699, 0.5756, 0.777], ["Zr", 0.2643, 0.7782, 0.5639], ["Zr", 0.2306, 0.6081, 0.0174], ["O", 0.3074, 0.9654, 0.097], ["O", 0.6532, 0.1872, 0.2709], ["O", 0.6762, 0.0326, 0.7763], ["O", 0.4638, 0.0785, 0.6565], ["O", 0.4774, 0.8818, 0.8518], ["Sn", 0.0154, 0.7928, 0.0047], ["O", 0.6747, 0.3662, 0.754], ["Sn", 0.268, 0.352, 0.9278], ["O", 0.119, 0.1522, 0.1234], ["O", 0.4965, 0.0219, 0.3788], ["O", 0.6733, 0.8828, 0.9803], ["O", 0.8694, 0.9257, 0.6853], ["O", 0.0349, 0.3912, 0.2526], ["Zr", 0.998, 0.5032, 0.1209], ["O", 0.4608, 0.2772, 0.2479], ["O", 0.0263, 0.5398, 0.4514], ["O", 0.778, 0.4228, 0.5581], ["O", 0.9101, 0.2231, 0.0951], ["O", 0.8327, 0.9824, 0.4573], ["Sn", 0.3877, 0.43, 0.2028], ["O", 0.5286, 0.6476, 0.7814], ["Sn", 0.2027, 0.1244, 0.7808], ["O", 0.5393, 0.5247, 0.2284], ["Sn", 0.7858, 0.2919, 0.0029], ["O", 0.0581, 0.9581, 0.039], ["O", 0.0704, 0.0296, 0.5113], ["O", 0.6565, 0.1223, 0.4918], ["Sn", 0.0042, 0.8141, 0.6842], ["Sn", 0.0095, 0.2172, 0.2487], ["O", 0.8179, 0.5868, 0.2136], ["Sn", 0.8866, 0.5547, 0.5707], ["Sn", 0.1343, 0.4026, 0.3978], ["O", 0.2985, 0.7051, 0.8766], ["O", 0.4744, 0.1687, 0.9314], ["O", 0.3598, 0.2041, 0.463], ["O", 0.0425, 0.6223, 0.9921], ["Sn", 0.6237, 0.73, 0.6364], ["O", 0.6284, 0.7656, 0.2458], ["O", 0.398, 0.8033, 0.282], ["Sn", 0.4109, 0.9626, 0.2401], ["Sn", 0.1486, 0.9892, 0.1812], ["O", 0.2041, 0.4021, 0.5595], ["O", 0.0507, 0.0559, 0.8181], ["O", 0.2649, 0.0485, 0.2979], ["Sn", 0.5178, 0.2147, 0.0874], ["Sn", 0.7731, 0.1017, 0.3513], ["O", 0.8417, 0.4505, 0.0436], ["Sn", 0.7934, 0.9148, 0.8461], ["O", 0.0525, 0.7987, 0.5126], ["O", 0.8512, 0.1681, 0.6254], ["Sn", 0.5768, 0.7496, 0.9161], ["O", 0.1186, 0.8565, 0.2919], ["O", 0.1586, 0.4461, 0.0475], ["O", 0.3692, 0.3214, 0.0671], ["O", 0.1264, 0.2336, 0.3823], ["Sn", 0.3484, 0.3019, 0.6105], ["Sn", 0.5269, 0.2023, 0.3939], ["O", 0.866, 0.7987, 0.0885], ["O", 0.3427, 0.5901, 0.149], ["O", 0.0046, 0.6375, 0.676], ["O", 0.1871, 0.7828, 0.0415], ["O", 0.4319, 0.4392, 0.6845], ["Sn", 0.217, 0.0988, 0.4638], ["Sn", 0.6915, 0.5145, 0.1261], ["O", 0.6395, 0.8967, 0.5773], ["O", 0.3286, 0.2582, 0.7809], ["O", 0.1456, 0.2317, 0.9129], ["O", 0.2115, 0.1778, 0.6221], ["O", 0.3663, 0.5002, 0.9324], ["Sn", 0.9923, 0.9285, 0.4081], ["O", 0.5206, 0.3251, 0.5198], ["Sn", 0.7514, 0.0339, 0.6096], ["Sn", 0.1252, 0.5115, 0.6749], ["O", 0.2647, 0.6203, 0.652], ["Sn", 0.7087, 0.0043, 0.0902], ["O", 0.5295, 0.0394, 0.1361], ["Sn", 0.8347, 0.3123, 0.7029], ["O", 0.9439, 0.8128, 0.8537], ["O", 0.8495, 0.0226, 0.9683], ["O", 0.7009, 0.776, 0.7895], ["O", 0.9145, 0.7712, 0.3527], ["Sn", 0.7963, 0.7615, 0.2378], ["O", 0.234, 0.6814, 0.4302], ["O", 0.6799, 0.1588, 0.029], ["Sn", 0.4777, 0.9536, 0.5383], ["O", 0.7662, 0.9633, 0.2383], ["O", 0.7973, 0.6959, 0.5861], ["O", 0.8726, 0.2348, 0.3519], ["O", 0.968, 0.4247, 0.6664], ["O", 0.3049, 0.9499, 0.5132], ["O", 0.2851, 0.4465, 0.3363], ["O", 0.9955, 0.0408, 0.2745], ["Sn", 0.321, 0.8663, 0.9498], ["O", 0.4474, 0.7778, 0.0394], ["O", 0.6314, 0.3645, 0.0647], ["Sn", 0.496, 0.0492, 0.8174], ["O", 0.5862, 0.5885, 0.5537], ["O", 0.3076, 0.0114, 0.851], ["O", 0.1985, 0.474, 0.8152], ["Sn", 0.6037, 0.4365, 0.6177], ["O", 0.4458, 0.7907, 0.5921], ["O", 0.0803, 0.619, 0.2094], ["Sn", 0.0855, 0.6955, 0.3587], ["O", 0.8791, 0.2634, 0.8615]]}, "run_times": ["r²SCAN and HSE06 on the channel in our DFT code, 2 runs (3 to 12 atoms): 10 to 58 s each on 16 vCPUs (AMD EPYC).", "melt, quench and vibrations of the glass with PET-MAD, 6 runs (111 atoms): 1,731 to 2,697 s each on 4 vCPUs (AMD EPYC).", "r²SCAN relaxation of the glass in our DFT code, 6 runs (111 atoms): 116 to 517 s each on 16 vCPUs (AMD EPYC, Intel Xeon).", "levels of the glass in our DFT code, once with HSE06 and twice with dielectric-dependent PBE0, 6 runs (111 atoms): 345 to 764 s each on 16 vCPUs (AMD EPYC, Intel Xeon).", "melt and quench of the film with PET-MAD, 16 runs (141 atoms): 1,997 to 3,163 s each on 4 vCPUs (AMD EPYC).", "relaxation of the sheet on the film with PET-MAD and D3, 16 runs (177 atoms): 268 to 805 s each on 4 vCPUs (AMD EPYC, Intel Xeon).", "r²SCAN+rVV10 relaxation of the stack in our DFT code, 16 runs (177 atoms): 80 to 367 s each on 16 vCPUs (AMD EPYC, Intel Xeon)."]}